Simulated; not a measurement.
{"formula": "Sr2B2S5", "space_group": "P1", "property": "electric field gradients and quadrupole couplings", "method": {"name": "r²SCAN+rVV10", "program": "dft", "known_error": "In our tests on 74 crystals, 83 quadrupole couplings of various elements lay typically 10% from the measured ones, and within 25% four times in five, though small ones can be far off."}, "notes": ["The gradients are for atoms at rest. Vzz is the tensor's principal value of largest size. A coupling is the size of eQVzz/h, for the isotope's tabulated quadrupole moment Q (Stone, IAEA, INDC(NDS)-0833, 2021). A site's number counts its element's sites in the structure's order.", "The remaining notes are on the crystal's structure and ground state.", "The gap in r²SCAN+rVV10 is typically 20 to 30% too narrow, by our tests."], "caution": "Some of these results are doubtful; see the notes after them.", "structure": {"cell": {"a": 5.571, "b": 6.089, "c": 7.949, "alpha": 100.59, "beta": 106.74, "gamma": 113.4}, "sites": [["Sr", "1a", 0, 0, 0], ["Sr", "1a", 0.3558, 0.8007, 0.4307], ["B", "1a", 0.2128, 0.2669, 0.5973], ["B", "1a", 0.2888, 0.6614, 0.9748], ["S", "1a", -0.0006, 0.9701, 0.6177], ["S", "1a", -0.029, 0.4783, 0.0048], ["S", "1a", 0.3414, 0.2895, 0.4144], ["S", "1a", 0.3698, 0.5913, 0.7661], ["S", "1a", 0.5559, 0.971, 0.1396]], "relaxed_in": "r²SCAN+rVV10", "starting_structure": "a calculated one from the Alexandria database"}, "values": {"sites": {"Sr1": {"Vzz_1e21_V_per_m2": 3.65, "asymmetry": 0.73, "isotope": "87Sr", "quadrupole_coupling_size_MHz": 26.9, "highest_NQR_line_MHz": 4.29}, "Sr2": {"Vzz_1e21_V_per_m2": 4.03, "asymmetry": 0.71, "isotope": "87Sr", "quadrupole_coupling_size_MHz": 29.7, "highest_NQR_line_MHz": 4.75}, "B1": {"Vzz_1e21_V_per_m2": 2.42, "asymmetry": 0.38, "Vzz_axis": "at 88° to its shortest bond (to S)", "isotope": "11B", "quadrupole_coupling_size_MHz": 2.37, "highest_NQR_line_MHz": 1.22}, "B2": {"Vzz_1e21_V_per_m2": 2.34, "asymmetry": 0.42, "Vzz_axis": "at 87° to its shortest bond (to S)", "isotope": "11B", "quadrupole_coupling_size_MHz": 2.3, "highest_NQR_line_MHz": 1.18}, "S1": {"Vzz_1e21_V_per_m2": 8.74, "asymmetry": 0.95, "isotope": "33S", "quadrupole_coupling_size_MHz": 14.7, "highest_NQR_line_MHz": 8.36}, "S2": {"Vzz_1e21_V_per_m2": -8.43, "asymmetry": 0.87, "isotope": "33S", "quadrupole_coupling_size_MHz": 14.1, "highest_NQR_line_MHz": 7.91}, "S3": {"Vzz_1e21_V_per_m2": 8.28, "asymmetry": 0.93, "isotope": "33S", "quadrupole_coupling_size_MHz": 13.9, "highest_NQR_line_MHz": 7.88}, "S4": {"Vzz_1e21_V_per_m2": 9.81, "asymmetry": 0.54, "isotope": "33S", "quadrupole_coupling_size_MHz": 16.5, "highest_NQR_line_MHz": 8.62}, "S5": {"Vzz_1e21_V_per_m2": -9.1, "asymmetry": 0.69, "isotope": "33S", "quadrupole_coupling_size_MHz": 15.3, "highest_NQR_line_MHz": 8.22}}}, "ground_state": {"method": "r²SCAN+rVV10", "program": "dft", "energy_above_hull_meV_per_atom": 80, "magnetic_order": "none"}, "notes_on_the_results": {"notes": ["By Löwdin's projections, B1's p orbital along the axis of Vzz holds 0.61 electrons, and the two across it 0.83 each on average; B2's p orbital along the axis of Vzz holds 0.65 electrons, and the two across it 0.84 each on average. These counts move charge from anions to cations, so they compare only between sites with like neighbours, and to about 0.03 electron. In our tests such counts followed large changes of a gradient, but not always those of about 10%.", "Where the asymmetry is near 1, Vzz's sign and axis say little."]}, "run_times": {"this_property": ["r²SCAN+rVV10 single point with electric field gradients (9 atoms, 168 k-points): 12 s on 16 vCPUs (AMD EPYC).", "r²SCAN+rVV10 single point (9 atoms, 168 k-points): 15 s on 16 vCPUs (AMD EPYC).", "Together these used 7.2 vCPU-minutes."]}}